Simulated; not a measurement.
{"formula": "Ba4AcIr3O12", "space_group": "C2/m", "property": "relaxed structure and formation energy", "method": {"name": "r²SCAN", "program": "Our DFT code, and our DFT code for spin–orbit coupling, in r²SCAN's locally collinear form", "known_error": "On oxides and halides in our tests, it missed measured formation enthalpies by 0.07 eV per atom and volumes by 1% on average."}, "notes": ["The values with spin–orbit coupling rest on a further run, with no atom moved and the spins started along c. All the others leave it out. In our tests on six compounds, our DFT code and VASP differed by 0.01 eV per atom on average in the coupling's effect on the formation energy.", "The hull is built from a list of measured and predicted phases of these elements, in the same method. Most of those were relaxed by a learned potential and then loosely by DFT, which in a few left the potential's cell as it was.", "In our tests the cohesive energies of 22 transition metals missed by 0.4 eV per atom on average, and a compound carries its elements' errors in proportion.", "A label such as Ba1 counts that element's sites, in the structure's order.", "The formation energy is relative to bcc Ba, fcc Ac, fcc Ir and O₂ molecules.", "Our list of phases has no other structure of this formula, so none was compared.", "Actinium has no stable isotope, so this crystal is radioactive.", "The magnetic orders were compared without spin–orbit coupling, which is strong on Ir, and can change which is lowest.", "r²SCAN can choose the wrong magnetic order, or give one to a crystal that really has none."], "caution": "Some of these results are doubtful; see the notes after them.", "structure": {"cell": {"a": 10.222, "b": 6.006, "c": 10.959, "beta": 110.7}, "sites": [["Ba", "4i", 0.1304, 0, 0.3917], ["Ba", "4i", 0.2667, 0, 0.823], ["Ac", "2a", 0, 0, 0], ["Ir", "2d", 0, 0.5, 0.5], ["Ir", "4i", 0.4346, 0, 0.2541], ["O", "4i", 0.2519, 0, 0.1236], ["O", "4i", 0.3728, 0, 0.6051], ["O", "8j", 0.0064, 0.2636, 0.8371], ["O", "8j", 0.1121, 0.264, 0.6282]], "relaxed_in": "r²SCAN", "before_relaxation": {"source": "a guess, made by putting other elements into another crystal's structure, and relaxing or resizing it with learned potentials", "space_group": "C2/m", "cell": {"a": 10.366, "b": 5.958, "c": 10.779, "beta": 111.45}, "sites": [["Ba", "4i", 0.1308, 0, 0.3958], ["Ba", "4i", 0.2704, 0, 0.8338], ["Ac", "2a", 0, 0, 0], ["Ir", "2d", 0, 0.5, 0.5], ["Ir", "4i", 0.4318, 0, 0.2532], ["O", "4i", 0.2461, 0, 0.1185], ["O", "4i", 0.3717, 0, 0.6036], ["O", "8j", 0.0115, 0.2674, 0.8412], ["O", "8j", 0.1171, 0.2643, 0.6292]]}}, "values": {"formation_energy_eV_per_atom": -2.16, "energy_above_hull_meV_per_atom": 1, "cohesive_energy_eV_per_atom": 5.52, "band_gap_eV": 0.17, "gap_is_direct": false, "least_direct_gap_eV": 0.2, "density_g_per_cm3": 8.15, "volume_Å3_per_atom": 15.73, "magnetic_order": "antiferromagnetic", "kind_of_order_is_decided_in_this_method": true, "net_moment_μB_per_formula_unit": 0.0, "formation_energy_with_spin_orbit_eV_per_atom": -2.177, "band_gap_with_spin_orbit_eV": 0.22, "dimensions_of_bonding": 3, "is_polar": false, "nearest_neighbours_Å": {"Ir–O": 1.91, "Ac–O": 2.4, "Ba–O": 2.68}, "neighbours": {"Ba1": "11 O at 2.74 to 3.10 Å [1 more O at 3.57 Å]", "Ba2": "10 O at 2.68 to 3.35 Å [2 more O at 3.89 Å]", "Ac": "6 O (4 at 2.40 and 2 at 2.45 Å) [AcO₆ octahedron, angles 82 to 98°]", "Ir1": "6 O (2 at 2.02 and 4 at 2.04 Å) and 2 Ir at 2.54 Å [IrO₆ octahedron, angles 86 to 94°]", "Ir2": "6 O at 1.91 to 2.08 Å and 1 Ir at 2.54 Å [IrO₆ octahedron, angles 84 to 95°]", "O1 and O3": "1 Ir at 1.91 to 1.95 Å, 1 Ac at 2.40 to 2.45 Å and 3 Ba at 2.79 to 3.35 Å", "O2 and O4": "2 Ir at 2.02 to 2.08 Å (76 to 78° apart) and 4 Ba at 2.68 to 3.10 Å"}, "shortest_distances_of_other_pairs_Å": {"Ba–Ir": 3.44, "Ba–Ac": 3.86, "Ba–Ba": 3.91}, "lowest_mixture_of_other_formulas": [{"formula": "Ba4Ir3O10", "space_group": "Cmce", "share_of_atoms": 0.472, "formation_energy_eV_per_atom": -1.971, "structure_is_from": "the Materials Project"}, {"formula": "Ba3AcIr2O9", "space_group": "P6_3/mmc", "share_of_atoms": 0.333, "formation_energy_eV_per_atom": -2.267, "structure_is_by_analogy": true}, {"formula": "Ac5Ir2O12", "space_group": "C2/m", "share_of_atoms": 0.106, "formation_energy_eV_per_atom": -2.765, "structure_is_from": "Alexandria"}, {"formula": "Ba2IrO5", "space_group": "Pnma", "share_of_atoms": 0.089, "formation_energy_eV_per_atom": -2.066, "structure_is_from": "Alexandria"}], "energy_above_that_mixture_meV_per_atom": 1}, "notes_on_the_results": {"notes": ["DFT reaches this structure both by itself and after a learned potential has taken the relaxation's first steps. No distortion of lower symmetry was looked for, except any that an order of spins or orbitals brings, so the crystal may be unstable against one.", "Through its 11 O, Ba1 shares faces with 7 Ba and 5 Ir, edges with 1 Ac and 1 Ir, and corners with 6 Ba and 3 Ir. Through its 10 O, Ba2 shares faces with 4 Ba, 1 Ac and 3 Ir, edges with 2 Ba and 2 Ac, and corners with 6 Ba and 4 Ir. Through its 6 O, Ac shares faces with 2 Ba, edges with 6 Ba, and corners with 6 Ir. Through its 6 O, Ir1 shares faces with 6 Ba and 2 Ir, and corners with 6 Ba. Through its 6 O, Ir2 shares faces with 5 Ba and 1 Ir, an edge with 1 Ba, and corners with 4 Ba and 3 Ac.", "The band gap is indirect, from a point near k = (0.02, 0.45, 0.43) to a point near k = (0, 0.22, 0). The least direct gap lies at a point near k = (0.01, 0.38, 0.47). Here k is in the reciprocal axes of the conventional cell.", "Spin–orbit coupling changes the gap by at most a third, and on average narrows the direct gaps by under a third of the least one, so the bands are taken not to be inverted by it.", "Without a U, the gap in r²SCAN of a compound with moments on an open d shell can be several times too narrow.", "The two runs' gaps are 0.22 eV with the coupling and 0.18 eV without it. The gap with the coupling is given as it stands, so its difference from the ground state's own gap includes the change of PAW data. The spins' common axis was held where it started, and another may be lower in energy.", "With spin–orbit coupling, Ir's spin density can point many ways within each atom, and r²SCAN has no unique form for that. The run with it takes the locally collinear form, which follows the spin's direction at each point. The gap and Ir's spin can depend strongly on that choice, and on the code. The projected form, which is our DFT code's default and takes only the spin along one axis, tends to give narrower gaps, and the multicollinear form wider ones. None is known to be the most accurate. We haven't tested this form's energies or densities of states against another code."]}, "run_times": {"relaxation_and_ground_state": ["The learned potential PET-MAD, first guess at the structure, which DFT may not use (20 atoms): 16 s on 4 vCPUs (AMD EPYC).", "Our DFT code, r²SCAN single point, 2 runs (20 atoms, 32 k-points, spin-polarised): 78 to 82 s each on 4 vCPUs (Intel Xeon).", "Our DFT code, r²SCAN single point, 14 runs: from 18 s (20 atoms, 96 k-points, spin-polarised, light settings) to 7.9 min (40 atoms, 144 k-points, spin-polarised) on 16 vCPUs, summing to 20 min.", "Our DFT code, r²SCAN relaxation, 4 runs (spin-polarised): from 93 s (20 atoms, 64 k-points, 8 steps) to 7.8 min (40 atoms, 36 k-points, 11 steps) on 16 vCPUs, summing to 17 min.", "Our DFT code, r²SCAN single point with band energies, 3 runs (20 atoms, 288 k-points, spin-polarised): from 1.9 min (bands at 15 k-points) to 5.3 min (bands at 58 k-points) on 16 vCPUs, summing to 11 min.", "Our DFT code, r²SCAN single point with band energies (20 atoms, 42 k-points, bands at 13 k-points, spin-polarised): 24 s on 16 vCPUs (Intel Xeon).", "Our DFT code, r²SCAN+SOC single point with band energies (20 atoms, 42 k-points, bands at 13 k-points, with a search for the band edges over many further k-points): 2.5 min on 16 vCPUs (Intel Xeon).", "Together these used 14 vCPU-hours."]}}